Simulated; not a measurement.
{"formula": "CuAlO2", "space_group": "R-3m", "property": "quasiparticle band gap", "method": {"name": "G₀W₀ from r²SCAN with the DFT code's correction for the incomplete basis, without phonons or spin–orbit coupling, but for the values that name the coupling", "program": "The DFT code, with the basis correction from", "known_error": "In our tests on 40 compounds of Cu, G₀W₀ from r²SCAN with the basis correction and the self-energy's diagonal alone missed 26 measured band gaps by 0.3 eV on average (by 14% in the median) and by 0.8 at worst, and was too wide in 6 and too narrow in 20. It lay from 0.19 eV below to 0.78 eV above the 14 measured optical gaps, which excitons can lower, and differed from them by 7% in the median. Spin–orbit coupling was included in those tests."}, "notes": ["For the gap with spin–orbit coupling, each band edge is moved as the coupling moves it in r²SCAN.", "Excitons absorb light below this gap: by some tens of meV in a covalent semiconductor, by up to several tenths of an eV in an oxide, and by 1 to 4 eV where molecular ions or separate groups, such as NO₂⁻ or VO₄³⁻, hold them.", "Coordinates of k are in the reciprocal axes of the conventional cell."], "values": {"band_gap_eV": 3.42, "gap_type": "indirect", "valence_top_at": "near k = (0.27, 0.37, 1)", "conduction_bottom_at": "Γ", "least_direct_gap_eV": 3.92, "least_direct_gap_at": "near k = (0.46, 0, 1.02)", "numerical_error_eV": 0.25, "quasiparticle_weight_at_valence_top": 0.69, "quasiparticle_weight_at_conduction_bottom": 0.74, "gap_between_the_same_states_in_r²SCAN_eV": 2.25, "gap_between_the_same_states_with_bare_exchange_eV": 11.6, "band_gap_with_spin_orbit_eV": 3.41, "least_direct_gap_with_spin_orbit_eV": 3.91}, "structure": {"cell": {"a": 2.845, "c": 16.943}, "sites": [["Cu", "3a", 0, 0, 0], ["Al", "3b", 0, 0, 0.5], ["O", "6c", 0, 0, 0.1098]], "relaxed_in": "r²SCAN", "starting_structure": "a calculated one from the Materials Project"}, "ground_state": {"method": "r²SCAN", "program": "dft", "energy_above_hull_meV_per_atom": 0, "band_gap_eV": 2.24, "magnetic_order": "none"}, "notes_on_the_results": {"notes": ["On 256 k-points, with the screening and the empty bands cut off at 100 eV, G₀W₀'s gap is an unconverged 3.28 eV between the final edge states. Extrapolating the mesh, from 128 and 256 points, changes that by 0.00 eV. The DFT code's own correction for the incomplete basis, taken from two further runs on that finer mesh, one without it and one with it and with the program's own choice of bands and screening cutoff, changes it by +0.14 eV. An edge lies between the mesh's points, where the correction is interpolated. The numerical error is about ±0.25 eV, mostly from the basis. The basis's share of that error isn't measured for this crystal, but is taken as 40% of the correction, and at least 0.25 eV.", "The compact d levels of Cu converge very slowly with the basis in GW, so where they form a band edge, the gap rests on the DFT code's correction for that basis, and may be off by a few tenths of an eV.", "Spin–orbit coupling changes r²SCAN's gap by under 0.02 eV.", "As is usual, this G₀W₀ takes only the self-energy's diagonal, and linearises the quasiparticle equation. The weights Z are from the runs without the basis correction.", "The DFT code gives the quasiparticle levels and their correction for the basis, and our own scripts extrapolate them in k-points and interpolate them onto a denser mesh of k-points."]}, "run_times": {"this_property": ["G₀W₀@r²SCAN quasiparticle energies with their ground state, 2 runs (4 atoms, 107 bands, 100 eV screening cutoff): 96 s (128 k-points) and 3.9 min (256 k-points) on 4 vCPUs (Intel Xeon).", "r²SCAN single point with band energies, 2 runs (4 atoms, 256 k-points): 2 s (bands at 31 k-points) and 3 s (bands at 2 k-points) on 4 vCPUs (Intel Xeon).", "G₀W₀@r²SCAN quasiparticle energies without the basis correction, with their ground state (4 atoms, 256 k-points, 107 bands, 100 eV screening cutoff): 21 s on 4 vCPUs (Intel Xeon).", "G₀W₀@r²SCAN quasiparticle energies with the basis correction, with their ground state (4 atoms, 256 k-points, 88 bands, 100 eV screening cutoff): 23 s on 4 vCPUs (Intel Xeon).", "r²SCAN+SOC single point with band energies (4 atoms, 256 k-points, with a search for the band edges): 32 s on 4 vCPUs (Intel Xeon).", "Together these used 28 vCPU-minutes."]}}